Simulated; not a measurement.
{"material": "amorphous Sn₄₁In₃₄Ga₂₅ oxide", "family": "amorphous oxide semiconductors", "design": {"base": "Sn", "second": "In", "second_percent": 34, "third": "Ga", "third_percent": 25, "fourth": null, "fourth_percent": 0}, "nominal_atomic_percent": {"Ga": 9.24, "In": 12.57, "O": 63.03, "Sn": 15.16}, "method": "One cell of this glass, which learned potentials quenched from the melt and DFT then relaxed. One cell's values scatter about the glass's. Springs kept the hot anions from pairing. So fast a quench leaves more disorder than a real glass has, and the composition may really crystallise or unmix. VASP then calculated the cells in r²SCAN+rVV10 at one k-point, without spin. A cell counts as relaxed if no force is over 0.15 eV/Å. A learned potential proposes how the ions follow a strain or a field, and directions in which it slides are pinned. That can leave one cell's modulus a fifth too high. The moduli are Voigt's averages, an upper bound. Neighbours are counted within 1.32 times the cation's usual distance to its three nearest anions, and their means are over the cations. The mean bond length averages each kind of bond's median. The formation energy is from the elements' crystals and molecules, whose runs had their own cutoff and k-meshes, with no correction. The electrons' responses are plain r²SCAN's. The spectrum is of independent electrons on a finer mesh, with the empty bands raised by HSE06's shift. Tauc's line is fitted where α is 30,000 to 200,000 per cm, and no gap is given where it ends well below the cells' lowest transitions. The index is at 633 nm, from ε∞ in a finite field, with that spectrum's dispersion.", "check_against_measurements": {"summary": "Against measurements on dense films and bulk glasses of oxides and oxynitrides, this method's mean error, and its root-mean-square error in a change, were: density 1% low and 5% (45 cases); Young's modulus 18% low and 21% (29 cases); index 1% high and 3% (34 cases); dielectric constant κ 3% low and 37% (76 cases); Tauc gap 13% low and 23% (31 cases, and 1 with no value). Over amorphous materials of all sorts, they were 1% high and 2% for 50 bond lengths, and 1% high and 13% for 53 coordination numbers. No formation energy or thermal conductivity was compared.", "properties": {"density": {"bar": "met", "least_change_taken_as_resolved": "12%"}, "Young's modulus": {"bar": "missed, with an error in a change of 21% (23% among films), against a bar of 11% and 64% for predicting no change", "least_change_taken_as_resolved": "26%"}, "refractive index": {"bar": "missed, with an error in a change of 4.1% among films, against a bar of 3.5% and 19% for predicting no change", "least_change_taken_as_resolved": "7%"}, "dielectric constant κ": {"bar": "missed, with an error in a change of 37% (45% among films), against a bar of 15% and 90% for predicting no change", "least_change_taken_as_resolved": "57%"}, "mean bond length": {"bar": "missed, with an error in a change of 2.7% among films, against a bar of 2% and 22% for predicting no change", "least_change_taken_as_resolved": "4%"}, "mean coordination number": {"bar": "missed, with an error in a change of 13% (15% among films), against a bar of 10% and 69% for predicting no change", "least_change_taken_as_resolved": "17%"}}}, "atoms_in_the_cell": {"Ga": 10, "In": 12, "O": 63, "Sn": 15}, "density_g_per_cm3": 6.399, "youngs_modulus_gpa": 121.781, "mean_coordination": 5.568, "mean_bond_length_angstrom": 2.061, "formation_energy_ev_per_atom": -1.837, "bulk_modulus_gpa": 110.837, "shear_modulus_gpa": 46.238, "failures": [], "structure_from_the_learned_potential": {"cubic_cell_side_angstrom": 10.832, "positions_angstrom": {"Ga": [[1.87, 5.509, 4.206], [5.185, 5.418, 7.924], [3.011, 0.281, 8.131], [10.635, 5.268, 6.037], [3.336, 7.054, 2.175], [0.647, 1.308, 9.828], [6.52, 4.318, 10.652], [1.253, 2.489, 4.647], [3.749, 7.938, 9.38], [5.147, 10.709, 10.198]], "In": [[9.731, 6.927, 1.807], [6.41, 2.198, 2.016], [10.458, 10.588, 7.109], [3.97, 3.928, 2.823], [4.92, 0.197, 4.996], [7.039, 9.498, 7.387], [1.005, 6.351, 10.037], [0.992, 3.843, 1.161], [10.056, 0.86, 1.903], [8.227, 1.273, 9.775], [6.504, 4.468, 5.485], [1.154, 9.549, 3.913]], "O": [[3.569, 6.322, 3.996], [8.455, 7.964, 0.403], [6.025, 4.275, 3.398], [3.972, 9.746, 9.009], [10.198, 7.29, 8.894], [0.738, 10.269, 10.023], [1.178, 10.772, 2.002], [6.544, 0.163, 8.758], [8.499, 3.766, 5.384], [9.259, 6.631, 6.106], [2.249, 8.474, 2.471], [10.708, 2.202, 0.376], [7.749, 5.54, 9.845], [5.134, 3.601, 6.733], [3.504, 10.597, 0.688], [5.13, 6.817, 9.281], [10.215, 1.575, 8.488], [4.787, 1.642, 9.481], [0.247, 8.123, 0.481], [4.164, 0.924, 6.848], [6.932, 5.459, 7.275], [5.698, 8.923, 0.142], [9.911, 4.702, 7.73], [4.088, 10.159, 3.291], [2.011, 0.841, 4.306], [7.506, 2.798, 0.268], [5.471, 9.179, 6.007], [5.001, 3.523, 0.951], [9.765, 10.437, 3.576], [7.705, 2.558, 8.132], [5.125, 4.195, 9.332], [1.376, 6.234, 5.965], [6.051, 0.437, 0.956], [0.113, 2.67, 3.039], [1.635, 10.145, 7.397], [8.322, 9.535, 5.737], [5.161, 7.724, 2.63], [8.052, 7.732, 3.111], [0.1, 8.954, 5.788], [7.493, 7.898, 8.569], [8.289, 2.012, 3.097], [6.669, 10.556, 3.529], [2.298, 1.703, 9.168], [4.09, 6.477, 6.887], [0.344, 3.298, 6.035], [2.394, 5.336, 2.164], [2.539, 3.764, 4.367], [6.299, 6.507, 4.842], [2.1, 4.43, 10.194], [2.111, 7.486, 8.605], [2.943, 7.577, 0.215], [4.619, 1.893, 3.272], [10.73, 7.787, 3.456], [2.658, 2.525, 1.336], [2.844, 8.679, 5.298], [8.477, 5.183, 2.512], [9.581, 1.183, 5.874], [6.674, 1.091, 5.864], [9.053, 10.752, 0.285], [10.661, 5.446, 0.673], [6.178, 5.914, 0.97], [10.784, 5.143, 4.121], [9.039, 10.014, 8.452]], "Sn": [[6.757, 7.29, 10.389], [9.726, 9.044, 10.067], [5.79, 1.922, 7.636], [3.035, 0.845, 2.425], [3.612, 3.101, 10.252], [9.429, 2.833, 7.063], [4.583, 7.521, 5.3], [6.692, 6.226, 2.883], [8.586, 6.228, 8.098], [5.658, 9.625, 2.08], [9.343, 3.778, 3.566], [8.202, 0.432, 4.588], [1.87, 9.338, 0.674], [1.691, 8.079, 6.774], [9.245, 8.088, 4.727]]}}, "structure_relaxed_by_dft": {"cubic_cell_side_angstrom": 10.807, "positions_angstrom": {"Ga": [[1.86, 5.508, 4.179], [5.147, 5.406, 7.885], [3.012, 0.296, 8.119], [10.624, 5.251, 6.034], [3.335, 7.036, 2.14], [0.638, 1.303, 9.817], [6.498, 4.303, 10.627], [1.263, 2.471, 4.649], [3.738, 7.904, 9.344], [5.132, 10.678, 10.182]], "In": [[9.718, 6.911, 1.811], [6.402, 2.2, 2.025], [10.442, 10.548, 7.104], [3.962, 3.928, 2.829], [4.888, 0.232, 4.975], [7.006, 9.485, 7.371], [0.964, 6.313, 9.991], [0.972, 3.835, 1.161], [10.03, 0.848, 1.914], [8.201, 1.268, 9.765], [6.495, 4.44, 5.469], [1.158, 9.522, 3.908]], "O": [[3.587, 6.286, 3.966], [8.425, 7.945, 0.415], [6.028, 4.24, 3.383], [3.978, 9.709, 8.963], [10.156, 7.278, 8.866], [0.734, 10.234, 9.985], [1.173, 10.749, 1.983], [6.531, 0.172, 8.75], [8.485, 3.739, 5.38], [9.226, 6.603, 6.085], [2.25, 8.459, 2.464], [10.663, 2.2, 0.385], [7.732, 5.523, 9.822], [5.088, 3.62, 6.717], [3.481, 10.588, 0.648], [5.111, 6.768, 9.272], [10.177, 1.569, 8.481], [4.753, 1.63, 9.454], [0.25, 8.089, 0.474], [4.156, 0.943, 6.826], [6.909, 5.438, 7.255], [5.69, 8.896, 0.153], [9.892, 4.693, 7.738], [4.106, 10.13, 3.253], [2.028, 0.819, 4.299], [7.5, 2.793, 0.279], [5.466, 9.184, 5.955], [4.976, 3.517, 0.953], [9.752, 10.395, 3.588], [7.678, 2.57, 8.118], [5.103, 4.162, 9.295], [1.389, 6.222, 5.941], [6.038, 0.446, 0.962], [0.125, 2.648, 3.042], [1.651, 10.123, 7.367], [8.298, 9.515, 5.731], [5.166, 7.713, 2.651], [8.033, 7.733, 3.106], [0.105, 8.911, 5.796], [7.454, 7.882, 8.544], [8.285, 2.004, 3.096], [6.674, 10.556, 3.523], [2.279, 1.723, 9.139], [4.074, 6.552, 6.874], [0.351, 3.288, 6.039], [2.36, 5.323, 2.152], [2.54, 3.759, 4.364], [6.297, 6.48, 4.837], [2.084, 4.429, 10.164], [2.082, 7.466, 8.595], [2.955, 7.552, 0.221], [4.602, 1.89, 3.278], [10.727, 7.751, 3.457], [2.64, 2.514, 1.324], [2.844, 8.669, 5.25], [8.458, 5.171, 2.512], [9.572, 1.18, 5.874], [6.658, 1.126, 5.849], [9.025, 10.715, 0.304], [10.601, 5.42, 0.66], [6.152, 5.901, 0.978], [10.752, 5.129, 4.105], [9.008, 9.989, 8.437]], "Sn": [[6.738, 7.264, 10.365], [9.693, 9.021, 10.049], [5.768, 1.945, 7.628], [3.034, 0.834, 2.4], [3.592, 3.096, 10.234], [9.41, 2.827, 7.065], [4.59, 7.527, 5.238], [6.688, 6.208, 2.881], [8.556, 6.215, 8.071], [5.702, 9.596, 2.083], [9.328, 3.764, 3.562], [8.191, 0.44, 4.597], [1.867, 9.309, 0.661], [1.727, 8.059, 6.75], [9.234, 8.074, 4.722]]}}, "run_times": ["melt and quench on the learned potential PET-MAD-S 1.6 (with VASP's single points, to correct its pressure), 6 runs (100 to 103 atoms): 2,079 to 7,450 s each on 16 vCPUs (AMD EPYC, Intel Xeon).", "r²SCAN+rVV10 relaxation in VASP, 6 runs (100 to 103 atoms): 1,821 to 7,143 s each on 16 vCPUs (AMD EPYC, Intel Xeon).", "r²SCAN response to a field in VASP, 4 runs (100 to 103 atoms): 1,349 to 3,779 s each on 16 vCPUs (AMD EPYC, Intel Xeon).", "r²SCAN+rVV10 force constants in VASP, 4 runs (100 to 103 atoms): 1,293 to 2,364 s each on 16 vCPUs (AMD EPYC, Intel Xeon).", "r²SCAN+rVV10 elastic constants in VASP, 6 runs (100 to 103 atoms): 2,759 to 3,954 s each on 16 vCPUs (AMD EPYC, Intel Xeon).", "HSE06 levels in VASP, 4 runs (100 to 103 atoms): 287 to 411 s each on 16 vCPUs (AMD EPYC).", "r²SCAN optical spectrum in VASP, 4 runs (100 to 103 atoms): 1,169 to 1,876 s each on 16 vCPUs (AMD EPYC, Intel Xeon)."]}